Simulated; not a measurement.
{"formula": "MoMnIrGe", "space_group": "F-43m", "property": "relaxed structure and formation energy", "method": {"name": "r²SCAN", "program": "dft", "known_error": "On magnetic metals in our tests, it missed measured formation enthalpies by 0.08 eV per atom and volumes by 2% on average. Its competing phases and elements may have used any of our builds. Put on one zero, their energies agreed within 0.13 meV per atom in nine of ten, but about one magnetic run in fifty ended in another state."}, "notes": ["A learned potential took the relaxation's first steps, and DFT finished it. No distortion of lower symmetry was looked for, except any that an order of spins or orbitals brings, so the crystal may be unstable against one.", "The values with spin–orbit coupling rest on a further run, with no atom moved and the spins started along c. All the others leave it out.", "The hull is built from a list of measured and predicted phases of these elements, in the same method. Most of those were relaxed by a learned potential and then loosely by DFT, which in a few left the potential's cell as it was.", "In our tests the cohesive energies of 22 transition metals missed by 0.4 eV per atom on average, and a compound carries its elements' errors in proportion.", "The states at the Fermi level are averaged over about 0.1 eV.", "Our list of phases has no other structure of this formula, so none was compared.", "r²SCAN can give a metal moments that are too large, or that the real one lacks, and can choose the wrong order."], "structure": {"cell": {"a": 6.08}, "sites": [["Mo", "4a", 0, 0, 0], ["Mn", "4c", 0.25, 0.25, 0.25], ["Ir", "4b", 0.5, 0.5, 0.5], ["Ge", "4d", 0.75, 0.75, 0.75]], "relaxed_in": "r²SCAN", "before_relaxation": {"source": "a calculated one from the Alexandria database", "space_group": "F-43m", "cell": {"a": 6.103}, "sites": [["Mo", "4a", 0, 0, 0], ["Mn", "4c", 0.25, 0.25, 0.25], ["Ir", "4b", 0.5, 0.5, 0.5], ["Ge", "4d", 0.75, 0.75, 0.75]]}}, "values": {"formation_energy_eV_per_atom": -0.244, "energy_above_hull_meV_per_atom": 97, "cohesive_energy_eV_per_atom": 5.21, "band_gap_eV": 0.0, "states_at_fermi_level_per_eV_per_atom": 0.32, "unenhanced_sommerfeld_coefficient_mJ_per_K2_per_mol_of_atoms": 0.76, "density_g_per_cm3": 12.29, "volume_Å3_per_atom": 14.05, "magnetic_order": "ferrimagnetic", "kind_of_order_is_decided_in_this_method": true, "net_moment_μB_per_formula_unit": 2.07, "formation_energy_with_spin_orbit_eV_per_atom": -0.235, "band_gap_with_spin_orbit_eV": 0.0, "states_at_fermi_level_with_spin_orbit_per_eV_per_atom": 0.33, "dimensions_of_bonding": 3, "is_polar": false, "nearest_neighbours_Å": {"Mn–Ir": 2.63, "Mo–Ge": 2.63, "Mo–Mn": 2.63}, "neighbours": {"Mo": "4 Ge at 2.63 Å, 4 Mn at 2.63 Å and 6 Ir at 3.04 Å", "Mn": "4 Mo at 2.63 Å, 4 Ir at 2.63 Å and 6 Ge at 3.04 Å", "Ir": "4 Mn at 2.63 Å, 4 Ge at 2.63 Å and 6 Mo at 3.04 Å", "Ge": "4 Mo at 2.63 Å, 4 Ir at 2.63 Å and 6 Mn at 3.04 Å"}, "lowest_mixture_of_other_formulas": [{"formula": "MnIrGe", "space_group": "Ima2", "share_of_atoms": 0.5, "formation_energy_eV_per_atom": -0.421, "structure_is_by_analogy": true}, {"formula": "Mo3Ge", "space_group": "Pm-3n", "share_of_atoms": 0.333, "formation_energy_eV_per_atom": -0.155, "structure_is_from": "the Materials Project"}, {"formula": "MnIr", "space_group": "P4/mmm", "share_of_atoms": 0.167, "formation_energy_eV_per_atom": -0.471, "structure_is_by_analogy": true}], "energy_above_that_mixture_meV_per_atom": 97}, "notes_on_the_results": {"notes": ["The formation energy is relative to bcc Mo, antiferromagnetic δ-Mn (lower in r²SCAN than its usual form), fcc Ir and diamond Ge."]}, "run_times": {"relaxation_and_ground_state": ["The learned potential PET-OMat, first guess at the structure, which DFT may not use (4 atoms): 8 s on 4 vCPUs (AMD EPYC).", "r²SCAN single point, 2 runs (4 atoms, spin-polarised): 11 s (6×6×6 k-mesh) and 13 s (9×9×9 k-mesh, light settings) on 4 vCPUs (AMD EPYC).", "r²SCAN relaxation (4 atoms, 9×9×9 k-mesh, spin-polarised, 4 steps): 10 s on 4 vCPUs (AMD EPYC).", "r²SCAN relaxation, 3 runs (spin-polarised): from 12 s (8 atoms, 392 k-points, 5 steps) to 16 s (4 atoms, 16×16×16 k-mesh, 2 steps) on 16 vCPUs, summing to 42 s.", "r²SCAN single point, 4 runs (spin-polarised, light settings): from 6 s (4 atoms, 9×9×9 k-mesh) to 27 s (8 atoms, 512 k-points) on 4 vCPUs, summing to 55 s.", "r²SCAN single point, 4 runs (spin-polarised): from 11 s (8 atoms, 864 k-points) to 22 s (16 atoms, 432 k-points) on 16 vCPUs, summing to 57 s.", "r²SCAN single point with band energies (4 atoms, 16×16×16 k-mesh, bands at 132 k-points, spin-polarised): 42 s on 4 vCPUs (Intel Xeon).", "r²SCAN single point with density of states (4 atoms, 14×14×14 k-mesh, spin-polarised): 27 s on 4 vCPUs (AMD EPYC).", "r²SCAN+SOC single point with density of states (4 atoms, 14×14×14 k-mesh): 29 s on 16 vCPUs (AMD EPYC).", "Together these used 45 vCPU-minutes."]}}